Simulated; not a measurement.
{"formula": "YCo2Ga2", "space_group": "P4/nmm", "property": "altermagnetism and spin splitting", "method": {"name": "r²SCAN", "program": "dft", "known_error": "Its classing of a given order agreed with a second analysis for all 137 antiferromagnets in our tests, so it is as sure as the calculated order and structure."}, "notes": ["The remaining notes are on the crystal's structure and ground state.", "r²SCAN puts the magnetic metals Cr, Fe and Co too low in energy beside many of their compounds, so one that has been made can seem unstable, most of all where that element is among its competing phases.", "r²SCAN can give a metal moments that are too large, or that the real one lacks, and can choose the wrong order."], "caution": "The crystal's structure or ground state is in some doubt; see the notes after the results.", "values": {"is_altermagnet": false, "largest_spin_moment_within_a_sphere_μB": 1.13}, "structure": {"origin_choice": 2, "cell": {"a": 4.115, "c": 9.441}, "sites": [["Y", "2c", 0.25, 0.25, 0.2389], ["Co", "2a", 0.75, 0.25, 0], ["Co", "2c", 0.25, 0.25, 0.6267], ["Ga", "2b", 0.75, 0.25, 0.5], ["Ga", "2c", 0.25, 0.25, 0.8746]], "relaxed_in": "r²SCAN", "starting_structure": "a calculated one from the Alexandria database"}, "ground_state": {"method": "r²SCAN", "program": "dft", "energy_above_hull_meV_per_atom": 146, "magnetic_order": "antiferromagnetic"}, "notes_on_the_results": {"notes": ["In the calculated order, spins are opposed in all of the Co1–Co1 pairs at 2.91 Å and in none at 4.12 Å. An element's sites are numbered as they come in the structure. The real crystal's pattern can be another.", "It isn't an altermagnet, since an inversion takes one spin's atoms to the other's, which makes the two spins' bands the same at every k-point. None of the orders that were searched is one.", "The remaining notes are on the crystal's structure and ground state.", "Another structure of this formula, one from OQMD in space group I4/mmm, lies 52 meV per atom below the crystal."]}}